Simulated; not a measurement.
{"formula": "LuTaO4", "space_group": "C2/c", "property": "point defect", "of": {"defect": "V on Ta's site"}, "method": {"name": "HSE06 supercell at one k-point, with the atoms held where r²SCAN left them after a search in PBEsol, and corrected for its size", "program": "VASP 6.6.1, with our DFT code for the band gap and the permittivities, and pydefect 0.10.1 for the correction", "known_error": "Twelve levels of V to Ni in five semiconductors, none an oxide or halide, lay 0.2 eV too near the valence band on average and up to 0.75."}, "notes": ["Charges from +2 to −4 were calculated, in a supercell of 60 atoms whose images lie 9.7 Å apart. There, at one mean-value k-point, away from Γ, VASP relaxed 34 defect structures with PBEsol, and then, with r²SCAN, the best at each charge that the defect held. A relaxation stops, often at its first step in the second functional, once it is predicted to gain under 4 meV more in the first or 8 meV in the second, and that gain is counted. One that runs out of steps may have up to 50 meV left. The size correction (after Kumagai and Oba) uses a static permittivity of 14 to 29 by axis.", "Where V has a partly filled d or f shell, its levels are less sure, since its structures and spins are r²SCAN's, and a hybrid too can misplace such a shell.", "An electron that might trap itself beside it wasn't sought. This V has no valence electron left to give once the defect's charge is 0, so at +2 the further holes are on the host's atoms, some of which may have formed a new bond. Only the nearest neighbours are listed, so longer bonds may be left out.", "In such a compound of Ta, HSE06's gap may be too wide as well as too narrow, and the levels' depths err with it.", "The remaining notes are on the crystal's structure and ground state.", "In a wide-gap oxide of Ti, V, Nb, Ta, Mo or W, the gap in r²SCAN is typically 0 to 15% below the measured edge of absorption, by our tests."], "caution": "Some of these results are doubtful; see the notes after them.", "values": {"host_band_gap_eV": 5.72, "stable_charges": null, "transition_levels": [{"charges": "+2/0", "above_valence_band_eV": null, "below_conduction_band_eV": null}, {"charges": "0/-1", "above_valence_band_eV": 2.98, "below_conduction_band_eV": 2.74}, {"charges": "-1/-2", "above_valence_band_eV": 3.81, "below_conduction_band_eV": 1.91}]}, "structure": {"cell": {"a": 6.918, "b": 10.831, "c": 5.025, "beta": 131.04}, "sites": [["Lu", "4e", 0, 0.1314, 0.25], ["Ta", "4e", 0, 0.6033, 0.25], ["O", "8f", 0.1612, 0.2887, 0.6608], ["O", "8f", 0.246, 0.4684, 0.2173]], "relaxed_in": "r²SCAN", "starting_structure": "a calculated one from the Materials Project"}, "ground_state": {"method": "r²SCAN", "program": "our DFT code", "energy_above_hull_meV_per_atom": 0, "magnetic_order": "none"}, "notes_on_the_results": {"notes": ["VASP then ran HSE06 on six of the defect's structures and on the perfect cell, with the atoms held. Those are the states that were stable in r²SCAN or might become so, and the hybrid hasn't tested any other charge. The valence-band top is the perfect cell's highest level, moved by r²SCAN's step from its k-point to the true top, and the gap of 5.7 eV is HSE06's by our DFT code. These values leave out spin–orbit coupling, which narrows the ground state's gap by 0.05 eV.", "The study in r²SCAN has these doubts. A hole traps itself beside it by 0.46 eV, and in the perfect crystal by 0.37 eV, so the defect hardly binds it, and the energy and levels at a charge of +1 aren't counted. Whether a charge more positive than 0 is stable isn't known, since that turns on an energy that this method can't give. The hybrid ran only on its structures, so a level beside a charge of +1 isn't settled here either.", "As the Fermi level rises through the gap, the defect's charge seems to go from +2 to 0, then −1, then −2. (+2/0) isn't settled, and came out 0.46 eV above the valence-band top and 5.26 eV below the conduction-band bottom. It takes more than one electron at once (negative U), and there the charge +1 lies 0.11 eV higher. (0/−1) lies 2.98 eV above the valence-band top and 2.74 eV below the conduction-band bottom. (−1/−2) lies 3.81 eV above the valence-band top and 1.91 eV below the conduction-band bottom.", "Counting from the valence-band top, the study from r²SCAN's energies, in the same gap, has (+2/+1) unsettled at 0.25 eV; (+1/0) at 0.46 eV; (0/−1) at 3.42 eV; (−1/−2) at 4.12 eV. That study's energy at a charge of +1 isn't plain r²SCAN's, whose self-interaction tends to spread a carrier. The trapped hole's energy is taken from its orbital, as calculated in the same structure without that carrier. Not all of that study's levels are settled.", "At a charge of 0, it has 4 O at 1.71 to 1.82 Å, where Ta had 4 O at 1.86 to 1.94 Å. At a charge of −1, with one unpaired electron and 95% of the atoms' spin on one V, it has 4 O at 1.79 to 1.90 Å, where Ta had 4 O at 1.86 to 1.94 Å. At a charge of −2, with two unpaired electrons and 97% of the atoms' spin on one V, it has 4 O at 1.91 to 1.99 Å, where Ta had 4 O at 1.86 to 1.94 Å. At a charge of +2, it has 6 O at 1.79 to 1.96 Å, where Ta had 4 O at 1.86 to 1.94 Å, and lies 0.4 Å off the site, and 2 O atoms have moved 0.7 Å off their sites.", "At a charge of −4, HSE06 leaves a force of 1.2 eV/Å, net of any in the perfect cell, on an atom of a localised state that misses being stable by 0.43 eV, so that state might gain up to some tenths of an eV by relaxing. With self-interaction taken out, the study in r²SCAN traps a hole 0.46 eV from the valence-band top, at a charge of +1. Methods can differ by half an eV or more on such a carrier, even on one structure.", "Another form of this crystal is 3 meV per atom lower, so this one may be unstable to a distortion that this supercell can't hold."]}, "run_times": {"this_property": ["Our DFT code, r²SCAN single point (12 atoms, 75 k-points): 8 s on 4 vCPUs (AMD EPYC).", "Our DFT code, HSE06 single point with band energies (12 atoms, 45 k-points, bands at 4 k-points): 45 s on 16 vCPUs (AMD EPYC).", "Our DFT code, r²SCAN single point with band energies (12 atoms, 147 k-points, bands at 4 k-points): 12 s on 4 vCPUs (AMD EPYC).", "Our DFT code, r²SCAN DFPT Γ-point phonons, permittivity and Born charges with their ground state (12 atoms, 75 k-points, further k-points of its own for the field's response): 20 s on 16 vCPUs (AMD EPYC).", "pydefect, finite-size charge corrections, 48 runs: 1 to 4 s each on 4 vCPUs (AMD EPYC), summing to 2.1 min.", "Its runs, timed or not, include those on the perfect crystal, and the semilocal search for the defect's structures."]}}